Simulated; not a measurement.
{"formula": "C14H13Ag2NO5P2", "space_group": "P-1", "property": "relaxed structure and formation energy", "method": {"name": "r²SCAN+rVV10", "program": "dft", "known_error": "On molecular and organic crystals with hydrogen in our tests, none with a Hubbard U, it put 14 formation energies 0.1 eV per atom below their measured enthalpies, and made volumes 5% too small, on average. Its competing phases and elements may have used any of our builds. Put on one zero, their energies agreed within 0.13 meV per atom in nine of ten, but about one magnetic run in fifty ended in another state."}, "notes": ["The hull is built from a list of measured and predicted phases of these elements, in the same method. Most of those were relaxed by a learned potential and then loosely by DFT, which in a few left the potential's cell as it was.", "In our tests the cohesive energies of 22 transition metals missed by 0.4 eV per atom on average, and a compound carries its elements' errors in proportion.", "The formation energy leaves out zero-point energy, which matters with so much hydrogen.", "An organic compound can lie far above the hull and still keep, since its bonds change only over high barriers.", "The groups are judged by their atoms' distances, and leave out bonds to metals.", "A label such as Ag1 counts that element's sites, in the structure's order.", "The formation energy is relative to fcc Ag, graphite, black P (measured enthalpies usually start from red P or else from white P, which lies higher), O₂ molecules, N₂ molecules and H₂ molecules.", "Our list of phases has no other structure of this formula, so none was compared.", "r²SCAN+rVV10 puts Cu's and Ag's filled d levels too high, so such a compound's gap is typically 0.6 to 1.1 eV too narrow, and can close."], "caution": "Some of these results are doubtful; see the notes after them.", "structure": {"cell": {"a": 5.807, "b": 10.892, "c": 12.771, "alpha": 82.4, "beta": 85.63, "gamma": 85.89}, "sites": [["Ag", "2i", 0.1865, 0.4695, 0.4218], ["Ag", "2i", 0.2566, 0.7054, 0.479], ["C", "2i", 0.0273, 0.3289, 0.1255], ["C", "2i", 0.0689, 0.7058, 0.0484], ["C", "2i", 0.0906, 0.2871, 0.0284], ["C", "2i", 0.1773, 0.0866, 0.7305], ["C", "2i", 0.1997, 0.6243, 0.8536], ["C", "2i", 0.2462, 0.9686, 0.7775], ["C", "2i", 0.2629, 0.1487, 0.4092], ["C", "2i", 0.2612, 0.017, 0.439], ["C", "2i", 0.2928, 0.6564, 0.0287], ["C", "2i", 0.3161, 0.1858, 0.7325], ["C", "2i", 0.3586, 0.6173, 0.9311], ["C", "2i", 0.4086, 0.9521, 0.1701], ["C", "2i", 0.4519, 0.9496, 0.8282], ["C", "2i", 0.4744, 0.8344, 0.2191], ["P", "2i", 0.2217, 0.3356, 0.6692], ["P", "2i", 0.2979, 0.5782, 0.7276], ["O", "2i", 0.0376, 0.6589, 0.3361], ["O", "2i", 0.1234, 0.627, 0.6478], ["O", "2i", 0.2893, 0.4266, 0.7495], ["O", "2i", 0.3594, 0.3654, 0.564], ["O", "2i", 0.4554, 0.3922, 0.2975], ["N", "2i", 0.2587, 0.9113, 0.4634], ["H", "2i", 0.018, 0.7382, 0.124], ["H", "2i", 0.0143, 0.1027, 0.6933], ["H", "2i", 0.1515, 0.3252, 0.1855], ["H", "2i", 0.1037, 0.1848, 0.3724], ["H", "2i", 0.1383, 0.8916, 0.7764], ["H", "2i", 0.2653, 0.2491, 0.0117], ["H", "2i", 0.2775, 0.1949, 0.4792], ["H", "2i", 0.2483, 0.9671, 0.1305], ["H", "2i", 0.3624, 0.7586, 0.2206], ["H", "2i", 0.4101, 0.1718, 0.3537], ["H", "2i", 0.4167, 0.6483, 0.089], ["H", "2i", 0.5025, 0.8576, 0.866], ["H", "2i", 0.5344, 0.5813, 0.9144]], "relaxed_in": "r²SCAN+rVV10", "before_relaxation": {"source": "a measured one from the Crystallography Open Database", "space_group": "P-1", "cell": {"a": 6.054, "b": 11.235, "c": 12.718, "alpha": 80.98, "beta": 88.19, "gamma": 85.89}, "sites": [["Ag", "2i", 0.2114, 0.4748, 0.4119], ["Ag", "2i", 0.2817, 0.7189, 0.4786], ["C", "2i", 0.023, 0.3507, 0.1352], ["C", "2i", 0.0747, 0.6879, 0.0367], ["C", "2i", 0.0814, 0.313, 0.0384], ["C", "2i", 0.1784, 0.0953, 0.7484], ["C", "2i", 0.1952, 0.616, 0.8427], ["C", "2i", 0.2468, 0.9842, 0.8055], ["C", "2i", 0.2535, 0.1502, 0.3906], ["C", "2i", 0.2591, 0.021, 0.4263], ["C", "2i", 0.291, 0.654, 0.0158], ["C", "2i", 0.3114, 0.1919, 0.738], ["C", "2i", 0.351, 0.6188, 0.9193], ["C", "2i", 0.4158, 0.9371, 0.1569], ["C", "2i", 0.4496, 0.9691, 0.8527], ["C", "2i", 0.4818, 0.8266, 0.215], ["P", "2i", 0.2218, 0.3341, 0.6628], ["P", "2i", 0.2851, 0.571, 0.718], ["O", "2i", 0.0234, 0.6619, 0.3538], ["O", "2i", 0.1222, 0.6197, 0.6324], ["O", "2i", 0.2706, 0.4251, 0.7433], ["O", "2i", 0.3657, 0.361, 0.565], ["O", "2i", 0.4794, 0.4012, 0.3025], ["N", "2i", 0.2631, 0.9215, 0.4545], ["H", "2i", 0.0339, 0.7115, 0.1018], ["H", "2i", 0.0408, 0.1052, 0.7164], ["H", "2i", 0.131, 0.3534, 0.1851], ["H", "2i", 0.136, 0.1735, 0.3411], ["H", "2i", 0.1556, 0.9201, 0.8118], ["H", "2i", 0.228, 0.2882, 0.0247], ["H", "2i", 0.2286, 0.1919, 0.4508], ["H", "2i", 0.279, 0.9478, 0.1242], ["H", "2i", 0.3872, 0.764, 0.2228], ["H", "2i", 0.3923, 0.1708, 0.3565], ["H", "2i", 0.3976, 0.6547, 0.0668], ["H", "2i", 0.4956, 0.8947, 0.8914], ["H", "2i", 0.4987, 0.5966, 0.9054]]}}, "values": {"formation_energy_eV_per_atom": -0.374, "energy_above_hull_meV_per_atom": 198, "cohesive_energy_eV_per_atom": 4.99, "band_gap_eV": 2.89, "gap_is_direct": false, "least_direct_gap_eV": 2.92, "density_g_per_cm3": 2.3, "volume_Å3_per_atom": 10.77, "magnetic_order": "none", "covalent_groups_of_non_metals_per_formula_unit": {"C12H10O5P2": 1, "C2H3N": 1}, "dimensions_of_bonding": 1, "is_polar": false, "nearest_neighbours_Å": {"C–H": 1.08, "C–N": 1.15, "C–C": 1.39, "P–O": 1.49, "Ag–N": 2.23, "Ag–O": 2.27}, "neighbours": {"Ag1": "4 O (1 at 2.27, 2 at 2.34 and 1 at 2.43 Å) and 2 Ag at 2.83 and 2.93 Å [AgO₄, with angles of 87 to 148°]", "Ag2": "1 N at 2.23 Å, 3 O (1 at 2.31, 1 at 2.36 and 1 at 2.43 Å) and 1 Ag at 2.83 Å [AgNO₃ tetrahedron, angles 105 to 116°]", "C1, C2, C3, C4, C6, C9, C11, C12, C13 and C14": "1 H at 1.08 to 1.09 Å and 2 C at 1.39 to 1.40 Å (C–C–C 120°)", "C5 and C10": "2 C at 1.39 to 1.40 Å (120° apart) and 1 P at 1.79 Å", "C7": "3 H at 1.09 Å and 1 C at 1.44 Å", "C8": "1 N at 1.15 Å and 1 C at 1.44 Å (N–C–C 180°)", "P1 and P2": "3 O at 1.49 to 1.64 Å and 1 C at 1.79 Å", "O1, O2 and O4": "1 P at 1.51 to 1.52 Å and 2 Ag at 2.27 to 2.43 Å", "O3": "2 P at 1.60 and 1.64 Å (127° apart)", "O5": "1 P at 1.49 Å and 1 Ag at 2.34 Å (P–O–Ag 129°)", "N": "1 C at 1.15 Å and 1 Ag at 2.23 Å (C–N–Ag 170°)", "H1, H2, H3, H4, H5, H6, H7, H8, H9, H10, H11, H12 and H13": "1 C at 1.08 to 1.09 Å"}, "lowest_mixture_of_other_formulas": [{"formula": "C", "share_of_atoms": 0.311}, {"formula": "(NH4)4P4O12", "space_group": "Cmce", "share_of_atoms": 0.243, "formation_energy_eV_per_atom": -1.334, "structure_is_from": "the Materials Project"}, {"formula": "C4H12P2O3", "space_group": "C2/c", "share_of_atoms": 0.189, "formation_energy_eV_per_atom": -0.635, "structure_is_from": "OQMD"}, {"formula": "CH4", "space_group": "I-43m", "share_of_atoms": 0.113, "formation_energy_eV_per_atom": -0.258, "structure_is_from": "the Materials Project"}, {"formula": "CH5PO3", "space_group": "P2_1/c", "share_of_atoms": 0.09, "formation_energy_eV_per_atom": -1.091, "structure_is_from": "the Materials Project"}, {"formula": "Ag", "share_of_atoms": 0.054}], "energy_above_that_mixture_meV_per_atom": 198}, "measured": ["Measured at an unlisted temperature: a = 6.054 Å, b = 11.235 Å, c = 12.718 Å, α = 80.98°, β = 88.19° and γ = 85.89° (Xie and Mak, Dalton transactions, 2013; COD 7021804). The relaxed volume is 6.5% smaller. In the measured cell, the relaxed fractional coordinates put the farthest atom 0.61 Å from its measured place. One C atom's nearest N in the measured crystal lies at 1.12 Å, and in the relaxed one those two lie 1.15 Å apart. Either the calculation or the measurement may be at fault, since published coordinates are often much less sure than the cell."], "notes_on_the_results": {"notes": ["DFT reaches this structure both by itself and after a learned potential has taken the relaxation's first steps. No distortion of lower symmetry was looked for, except any that an order of spins or orbitals brings, so the crystal may be unstable against one.", "The crystal's relaxation moved far from the starting structure.", "Its volume ends 6% smaller than in the measured structure from which it began. The calculation leaves out thermal and zero-point expansion.", "Through its 4 O, Ag1 shares corners with 3 Ag (Ag–O–Ag 73 to 112°) and 4 P. Through its 3 O and 1 N, Ag2 shares corners with 3 Ag (Ag–O–Ag 73 to 112°) and 3 P. Through its 3 O, P1 shares corners with 4 Ag and 1 P (P–O–P 127°). Through its 3 O, P2 shares corners with 3 Ag and 1 P (P–O–P 127°). That count leaves out C.", "The strongest bonds, judged by their lengths, form chains, and the shortest contact between those is H–H at 2.18 Å. Between atoms other than H it is C–O at 3.08 Å.", "No moments survive from a start with parallel spins.", "The band gap is indirect, from the zone-boundary point k = (0.5, 0, 0.5) to Γ. The least direct gap lies at Γ. Here k is in the reciprocal axes of the conventional cell."]}, "run_times": {"relaxation_and_ground_state": ["The learned potential PET-MAD, first guess at the structure, which DFT may not use (74 atoms): 46 s on 4 vCPUs (AMD EPYC).", "r²SCAN+rVV10 single point, 2 runs (74 atoms, 12 k-points, spin-polarised): 22 to 24 s each on 16 vCPUs (AMD EPYC).", "r²SCAN+rVV10 relaxation, 4 runs (74 atoms): from 37 s (8 k-points, 12 steps) to 87 s (12 k-points, 16 steps) on 16 vCPUs (AMD EPYC), summing to 4.0 min.", "r²SCAN+rVV10 single point with band energies, 2 runs (74 atoms, 16 k-points): 30 s (bands at 46 k-points) and 39 s (bands at 61 k-points) on 16 vCPUs (AMD EPYC).", "Together these used 97 vCPU-minutes."]}}